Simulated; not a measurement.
{"formula": "Sr2MnPt3Si4", "space_group": "P-4m2", "property": "magnetic moments under pressure", "method": {"name": "r²SCAN, from cells of slightly less and more volume with the shape and atoms relaxed, at 0 K", "program": "dft", "known_error": "In our tests of r²SCAN on three strongly magnetic metals, the net moment's fall with pressure was within 12% of the measured one in two of them, but three times too small in YFe₂, and in 29 crystals whose d ln m/d ln V was 1 or more, another meta-GGA found no magnetic order in half, and typically differed by a factor of two in the rest."}, "notes": ["The values leave out spin–orbit coupling.", "The remaining notes are on the crystal's structure and ground state.", "r²SCAN can give a metal moments that are too large, or that the real one lacks, and can choose the wrong order."], "structure": {"cell": {"a": 4.262, "c": 10.157}, "sites": [["Sr", "2g", 0, 0.5, 0.2536], ["Mn", "1a", 0, 0, 0], ["Pt", "1b", 0.5, 0.5, 0], ["Pt", "2g", 0, 0.5, 0.619], ["Si", "1c", 0.5, 0.5, 0.5], ["Si", "1d", 0, 0, 0.5], ["Si", "2g", 0, 0.5, 0.8695]], "relaxed_in": "r²SCAN", "starting_structure": "a calculated one from the Alexandria database"}, "values": {"log_moment_slope_with_log_volume": 0.54, "hydrostatic_bulk_modulus_GPa": 111}, "ground_state": {"method": "r²SCAN", "program": "dft", "energy_above_hull_meV_per_atom": 36, "magnetic_order": "ferromagnetic"}, "notes_on_the_results": {"notes": ["With 2% less and more volume (steps of 0.02 in ln V), and the shape and atoms relaxed, in the same magnetic order, the pressure changes by +2.34 and −2.11 GPa, which is a bulk modulus of 111 GPa. Each 1% of volume changes a by 0.35% and c by 0.30%.", "The integral of the spin density's size, which is 0.46 μB per atom, changes by −1.14% when squeezed and by +1.03% when stretched, so d ln m/d ln V is 0.54. The net moment changes by −0.035 and +0.033 μB per formula unit."]}, "run_times": {"this_property": ["r²SCAN relaxation in a fixed cell, 5 runs (10 atoms, 486 k-points, spin-polarised): from 41 s (2 steps) to 64 s (3 steps) on 16 vCPUs (Intel Xeon), summing to 4.4 min."]}}